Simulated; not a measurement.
{"subject": "A step of wet etching: the Si–Cl bond of SiCl₃–Cl, attacked in water by OH⁻, with 3 further water molecules", "context": "The molecule can be a dissolved product of etching. The etchant is met in TMAH, KOH and ammonia baths. Clusters and etchants are crossed systematically, so this needn't be a workable etch, and one step's rate isn't a film's etch rate.", "cluster_smiles": "Cl[Si:1](Cl)(Cl)[Cl:2]", "etchant_smiles": "[OH-:3]", "numbered_atoms": "1 is the centre, 2 leaves it, and 3 or an atom like it attacks. Protons on N, O, S and halogens are free to move, so the names are of the starting forms.", "total_charge": -1, "method": {"search": "A learned potential (OrbMol-v2), with a correction for the solvent that we fitted to DFT, searched at random for the complexes, intermediates and saddles, with protons passing directly or by way of the other molecules. It kept only paths on which the named etchant breaks the named bond, though a water may bind the centre too, and which leave the cluster's other bonds whole. So an attack by another of the molecules, on another bond or on a capping group may be faster. Most of that search ran on a quicker network that we taught to copy the potential, which then refined the lowest. All structures are closed shells, so no path by way of radicals, or of the solid's own electrons and holes, was searched.", "structures_and_vibrations": "B3LYP-D4 in PySCF, in a C-PCM continuum of water with SMD's radii (but at least 2 Å for metals), then converged the lowest candidates, followed each saddle downhill to both its ends by relaxations in short steps, and gave the vibrations, by differences of its forces. Its basis is def2-SVP on H to F, and def2-TZVP on heavier atoms without the main groups' f functions, with diffuse functions on N, chalcogens and halogens. Every structure, vibration and energy here is from DFT or beyond. ", "energies": "Final energies are single points by PySCF, in the def2-TZVPD basis with density fitting, in SMD's continuum of water at 25 °C, with SMD18's radii for Br and I and at least 2 Å for each metal. Elements past Kr have def2's scalar-relativistic core potentials, and there is no other relativity, no spin–orbit coupling and no counterpoise correction. The second continuum is C-PCM, with 1.2 times the van der Waals radii (1.32 Å for H, and at least 2.4 Å for metals) and no surface tensions. The values in a vacuum are on the same structures. There most ions with two or more negative charges don't bind their last electrons, which only the basis holds in. CCSD(T) is a composite estimate of its basis limit in a vacuum, with ωB97M-V's solvation energy added: Hartree–Fock in quadruple zeta, MP2's correlation extrapolated from triple and quadruple zeta (both by PySCF), and Psi4's DLPNO-CCSD(T) less its local MP2 in triple zeta, with its normal cut-offs, but for a tight one on pairs and looser ones on triples. The bases are jun-cc-pV(n+d)Z for H, B to F and Al to Cl, cc-pwCVnZ for the d block, and aug-cc-pwCVnZ less its highest diffuse shell for the heavier p block, with core potentials from Cu on. The d block's outer cores and the heavier p block's d shells are correlated, and other cores are frozen. On 14 small reactions of ours, the local approximation was 0.014 eV (0.6% of their mean size) from canonical CCSD(T) on average, and at most 0.04 eV (3%), and bound every complex a little too weakly.", "charges_and_bond_orders": "Charges, Wiberg's bond orders (both in intrinsic atomic orbitals) and frontier levels are ωB97M-V's in SMD. Atoms are numbered by their lines in that point's own structure, and angles are in degrees.", "free_energies": "A free energy adds to each method's energy the zero-point and thermal terms of a rigid rotor and harmonic oscillator, with Grimme's free-rotor entropy for soft modes, at 1 mol/L. Each state is the lowest arrangement that was found for it, with no symmetry number or entropy of conformers, so values are for one bond. Changes of conformer and of hydrogen bonds, the moves of protons away from an intermediate's centre or within the reactants' and products' complexes, and a metal's uptake of water are all taken to be fast.", "barriers_and_rates": "The barrier is the largest rise in free energy along the path, from the separate reactants, their complex, or any intermediate that is reached before that rise's top. B3LYP-D4, with estimated thermal terms, judges which minima off the path are so reached. But where such a minimum seemed deep enough to raise the barrier, and its way in lay within about 30 kJ/mol of that top, ωB97M-V at 25 °C settles it for all methods. Every method's barrier is along the path that is lowest by ωB97M-V, which needn't be its own lowest. Rates are Eyring's, with no tunnelling or recrossing. The continuum is that of pure water at 25 °C at every temperature, which is a rough stand-in for a hot or concentrated bath, and its own entropy is counted in the energy. Bringing molecules together costs a gas's entropy here, so a barrier from the separate reactants probably grows too fast with temperature, by roughly 15 kJ/mol in 100 K, and these rates give no reliable activation energy."}, "known_errors": "These calculations missed their check against measurements, in every method. On 31 measured rates of molecules in water, ωB97M-V's barriers are 13 kJ/mol (17%) off on average, which is over a hundredfold in rate. It orders 49 of 53 clearly different pairs of molecules' rates rightly, but its differences are about as far off as the measured ones are large. Against 19 etch rates of Si, Ge and their compounds, each taken as one site's barrier, it's 27 kJ/mol (30%) off, and orders only 16 of 21 clear pairs rightly, so it doesn't predict selectivities. Its 22 activation energies are 30 kJ/mol (51%) too low on average. No molecule tested an oxidation, fluoride's attack on Si, or any bond of Si or Ge but Si–O, and nothing tested HfO₂, ZrO₂, a low-k film or any III–V compound but AlN. Water's own path also runs in such a bath, so a barrier above water's doesn't mean that this etchant slows the step. In our own tests, three new searches in place of the one, with an earlier and less thorough way of following them up, moved 102 barriers by 4 kJ/mol (6%) on average, 13 of them by over 10, and by at most 26. Converging and vibrating the structures again in a triple-zeta basis on every atom moved 21 smaller cases' barriers by 1.2 kJ/mol (1.4%) on average, and by at most 4. The forces leave out the grid's response. Adding it, on a finer grid, moved 34 structures' free energies by 0.3 kJ/mol on average (0.4% of a typical barrier), and by at most 3.", "separate_reactants": {"about": "The zero of every level is the cluster alone at 1 mol/L, and the etchant together with its waters at 1 mol/L, each in the continuum.", "cluster": {"centre": "Si2", "centre's_charge": 1.2, "centre's_neighbours": [{"atoms": "Si2–Cl5", "group": "Cl, which leaves", "length_ang": 2.038, "bond_order": 0.9, "charge": -0.3, "hydrogen_bonds_accepted": 0}, {"atoms": "Si2–Cl1", "group": "Cl", "length_ang": 2.038, "bond_order": 0.9, "charge": -0.3, "hydrogen_bonds_accepted": 0, "angle_from_the_leaving_atom": 109}, {"atoms": "Si2–Cl3", "group": "Cl", "length_ang": 2.038, "bond_order": 0.9, "charge": -0.3, "hydrogen_bonds_accepted": 0, "angle_from_the_leaving_atom": 109}, {"atoms": "Si2–Cl4", "group": "Cl", "length_ang": 2.038, "bond_order": 0.9, "charge": -0.3, "hydrogen_bonds_accepted": 0, "angle_from_the_leaving_atom": 109}], "highest_filled_eV": -11.796, "lowest_empty_eV": 0.364}, "etchant_with_its_waters": {"molecules": "OH⁻ + 3 H₂O", "highest_filled_eV": -9.85}}, "mechanism": "associative: the centre takes a new group, and the bond breaks afterwards", "lowest_path_found": [{"point": "the reactants' complex", "molecules": "SiCl₄ + OH⁻ + 3 H₂O", "free_energy_at_25_C_kJ_per_mol": {"ωB97M-V": 32.7, "PBE0-D3(BJ)": 33.9, "r²SCAN-D4": 31.9, "LC-ωPBE-D3(BJ)": 33.5, "CCSD(T)": 33.6, "ωB97M-V in C-PCM": 36.0}, "energy_without_thermal_terms_by_ωB97M-V_kJ_per_mol": -14.1, "centre": "Si2", "centre's_charge": 1.19, "centre's_neighbours": [{"atoms": "Si2–Cl5", "group": "Cl, which leaves", "length_ang": 2.041, "bond_order": 0.89, "charge": -0.3, "hydrogen_bonds_accepted": 0}, {"atoms": "Si2–Cl1", "group": "Cl", "length_ang": 2.036, "bond_order": 0.9, "charge": -0.3, "hydrogen_bonds_accepted": 0, "angle_from_the_leaving_atom": 109}, {"atoms": "Si2–Cl3", "group": "Cl", "length_ang": 2.038, "bond_order": 0.89, "charge": -0.3, "hydrogen_bonds_accepted": 0, "angle_from_the_leaving_atom": 109}, {"atoms": "Si2–Cl4", "group": "Cl", "length_ang": 2.034, "bond_order": 0.9, "charge": -0.29, "hydrogen_bonds_accepted": 0, "angle_from_the_leaving_atom": 109}], "imaginary_modes_counted_as_real_per_cm": ["34i", "9i"]}, {"point": "saddle 1", "what": "Between the two ends of its descents, Si2–O7 forms and H12 moves from O7 to O6.", "unstable_mode_per_cm": "114i", "that_mode_mostly_changes": ["Si2–O7"], "free_energy_at_25_C_kJ_per_mol": {"ωB97M-V": 51.1, "PBE0-D3(BJ)": 55.8, "r²SCAN-D4": 51.9, "LC-ωPBE-D3(BJ)": 56.2, "CCSD(T)": 56.2, "ωB97M-V in C-PCM": 48.8}, "energy_without_thermal_terms_by_ωB97M-V_kJ_per_mol": -6.9, "centre": "Si2", "centre's_charge": 1.19, "centre's_neighbours": [{"atoms": "Si2–Cl5", "group": "Cl, which leaves", "length_ang": 2.092, "bond_order": 0.81, "charge": -0.36, "hydrogen_bonds_accepted": 0}, {"atoms": "Si2–Cl1", "group": "Cl", "length_ang": 2.047, "bond_order": 0.89, "charge": -0.3, "hydrogen_bonds_accepted": 0, "angle_from_the_leaving_atom": 102}, {"atoms": "Si2–Cl3", "group": "Cl", "length_ang": 2.048, "bond_order": 0.88, "charge": -0.3, "hydrogen_bonds_accepted": 0, "angle_from_the_leaving_atom": 102}, {"atoms": "Si2–Cl4", "group": "Cl", "length_ang": 2.05, "bond_order": 0.88, "charge": -0.3, "hydrogen_bonds_accepted": 0, "angle_from_the_leaving_atom": 102}, {"atoms": "Si2–O7", "group": "OH₂", "length_ang": 2.623, "bond_order": 0.12, "charge": -0.83, "hydrogen_bonds_accepted": 0, "angle_from_the_leaving_atom": 178}], "other_changing_bonds": [{"atoms": "O6–H12", "length_ang": 1.541, "bond_order": 0.21}, {"atoms": "O7–H12", "length_ang": 1.03, "bond_order": 0.65}]}, {"point": "intermediate 1", "what": "an adduct", "molecules": "SiHOCl₄⁻ + 3 H₂O", "free_energy_at_25_C_kJ_per_mol": {"ωB97M-V": -94.6, "PBE0-D3(BJ)": -86.2, "r²SCAN-D4": -89.0, "LC-ωPBE-D3(BJ)": -83.0, "CCSD(T)": -92.0, "ωB97M-V in C-PCM": -111.7}, "energy_without_thermal_terms_by_ωB97M-V_kJ_per_mol": -163.3, "centre": "Si2", "centre's_charge": 1.31, "centre's_neighbours": [{"atoms": "Si2–Cl5", "group": "Cl, which leaves", "length_ang": 2.261, "bond_order": 0.6, "charge": -0.53, "hydrogen_bonds_accepted": 0}, {"atoms": "Si2–Cl1", "group": "Cl", "length_ang": 2.115, "bond_order": 0.79, "charge": -0.38, "hydrogen_bonds_accepted": 0, "angle_from_the_leaving_atom": 91}, {"atoms": "Si2–Cl3", "group": "Cl", "length_ang": 2.116, "bond_order": 0.79, "charge": -0.38, "hydrogen_bonds_accepted": 0, "angle_from_the_leaving_atom": 90}, {"atoms": "Si2–Cl4", "group": "Cl", "length_ang": 2.294, "bond_order": 0.58, "charge": -0.55, "hydrogen_bonds_accepted": 0, "angle_from_the_leaving_atom": 180}, {"atoms": "Si2–O9", "group": "OH", "length_ang": 1.641, "bond_order": 0.75, "charge": -0.88, "hydrogen_bonds_accepted": 1, "angle_from_the_leaving_atom": 89}]}, {"point": "saddle 2", "what": "Between the two ends of its descents, Si2–Cl5 breaks.", "unstable_mode_per_cm": "40i", "that_mode_mostly_changes": ["Si2–Cl5"], "free_energy_at_25_C_kJ_per_mol": {"ωB97M-V": -90.5, "PBE0-D3(BJ)": -82.4, "r²SCAN-D4": -85.4, "LC-ωPBE-D3(BJ)": -78.5, "CCSD(T)": -85.8, "ωB97M-V in C-PCM": -104.8}, "energy_without_thermal_terms_by_ωB97M-V_kJ_per_mol": -162.3, "centre": "Si2", "centre's_charge": 1.32, "centre's_neighbours": [{"atoms": "Si2–Cl5", "group": "Cl, which leaves", "length_ang": 2.473, "bond_order": 0.43, "charge": -0.59, "hydrogen_bonds_accepted": 1}, {"atoms": "Si2–Cl1", "group": "Cl", "length_ang": 2.102, "bond_order": 0.8, "charge": -0.37, "hydrogen_bonds_accepted": 0, "angle_from_the_leaving_atom": 86}, {"atoms": "Si2–Cl3", "group": "Cl", "length_ang": 2.202, "bond_order": 0.66, "charge": -0.49, "hydrogen_bonds_accepted": 0, "angle_from_the_leaving_atom": 179}, {"atoms": "Si2–Cl4", "group": "Cl", "length_ang": 2.1, "bond_order": 0.81, "charge": -0.37, "hydrogen_bonds_accepted": 0, "angle_from_the_leaving_atom": 86}, {"atoms": "Si2–O6", "group": "OH", "length_ang": 1.623, "bond_order": 0.8, "charge": -0.91, "hydrogen_bonds_accepted": 0, "angle_from_the_leaving_atom": 88}]}, {"point": "the products' complex", "molecules": "SiHOCl₃ + Cl⁻ + 3 H₂O", "free_energy_at_25_C_kJ_per_mol": {"ωB97M-V": -125.5, "PBE0-D3(BJ)": -122.3, "r²SCAN-D4": -127.8, "LC-ωPBE-D3(BJ)": -117.1, "CCSD(T)": -123.6, "ωB97M-V in C-PCM": -143.5}, "energy_without_thermal_terms_by_ωB97M-V_kJ_per_mol": -193.7, "centre": "Si2", "centre's_charge": 1.41, "centre's_neighbours": [{"atoms": "Si2–Cl5", "group": "Cl, which leaves", "length_ang": 5.375, "bond_order": 0, "charge": -0.82, "hydrogen_bonds_accepted": 2}, {"atoms": "Si2–Cl1", "group": "Cl", "length_ang": 2.059, "bond_order": 0.85, "charge": -0.35, "hydrogen_bonds_accepted": 0}, {"atoms": "Si2–Cl3", "group": "Cl", "length_ang": 2.056, "bond_order": 0.86, "charge": -0.34, "hydrogen_bonds_accepted": 0}, {"atoms": "Si2–Cl4", "group": "Cl", "length_ang": 2.052, "bond_order": 0.87, "charge": -0.33, "hydrogen_bonds_accepted": 0}, {"atoms": "Si2–O6", "group": "OH", "length_ang": 1.591, "bond_order": 0.85, "charge": -0.94, "hydrogen_bonds_accepted": 0}]}], "barrier": {"at_25_C_kJ_per_mol": {"ωB97M-V": 51.1, "PBE0-D3(BJ)": 55.8, "r²SCAN-D4": 51.9, "LC-ωPBE-D3(BJ)": 56.2, "CCSD(T)": 56.2, "ωB97M-V in C-PCM": 48.8}, "range_over_the_methods_kJ_per_mol": 7.4, "that_range_as_percent_of_ωB97M-V's_barrier": 14, "by_ωB97M-V_it_runs": "from the separate reactants to saddle 1", "its_parts_by_ωB97M-V_kJ_per_mol": {"energy_in_a_vacuum": -41.8, "the_continuum": 34.9, "zero_point_energy": 5.8, "thermal_enthalpy": 0.8, "minus_T_times_entropy": 51.4}, "the_same_rise_by_the_structures'_B3LYP-D4_kJ_per_mol": 56.1}, "rates": [{"celsius": 25, "barrier_by_ωB97M-V_kJ_per_mol": 51.1, "log10_of_the_rate_per_second_with_1_mol_per_L_of_etchant": {"ωB97M-V": 3.8, "PBE0-D3(BJ)": 3.0, "r²SCAN-D4": 3.7, "LC-ωPBE-D3(BJ)": 2.9, "CCSD(T)": 2.9, "ωB97M-V in C-PCM": 4.2}, "log10_of_the_dilute_rate_constant_from_the_separate_reactants_by_ωB97M-V_L_per_mol_s": 3.8}, {"celsius": 80, "barrier_by_ωB97M-V_kJ_per_mol": 61.1, "log10_of_the_rate_per_second_with_1_mol_per_L_of_etchant": {"ωB97M-V": 3.8, "PBE0-D3(BJ)": 3.1, "r²SCAN-D4": 3.7, "LC-ωPBE-D3(BJ)": 3.1, "CCSD(T)": 3.1, "ωB97M-V in C-PCM": 4.2}}], "net_reaction": {"about": "That bond's reaction with the neutral reagent, between separate molecules in the continuum with no explicit water, each at 1 mol/L but for water, which is pure. Against eight measured equilibria, ωB97M-V's net reactions are 28 kJ/mol (109%) too favourable for the four in which HF replaces a borate's OH, and 6 (47%) off on average for the rest.", "smiles": "Cl[Si](Cl)(Cl)Cl + O >> Cl + O[Si](Cl)(Cl)Cl", "free_energy_at_25_C_kJ_per_mol": {"ωB97M-V": -26.4, "PBE0-D3(BJ)": -20.6, "r²SCAN-D4": -27.1, "LC-ωPBE-D3(BJ)": -25.0, "CCSD(T)": -24.7, "ωB97M-V in C-PCM": -31.6}, "energy_without_thermal_terms_by_ωB97M-V_kJ_per_mol": -12.6}, "starts_in_the_search": 9264, "series": ["Si–Cl, with OH or Cl on the centre, in which what changes is the number of Cl groups on the centre", "SiCl₃–Cl with each etchant"], "structures_ang": {"the separate cluster": ["Cl 1.775 -0.997 0.089", "Si 0.000 0.000 0.000", "Cl -0.268 0.742 -1.878", "Cl 0.015 1.534 1.341", "Cl -1.522 -1.279 0.448"], "the reactants' complex": ["Cl 0.673 1.629 2.301", "Si 2.121 1.789 0.877", "Cl 3.648 0.510 1.308", "Cl 1.348 1.343 -0.951", "Cl 2.835 3.700 0.861", "O -1.491 -1.076 -0.089", "O 0.770 -1.976 0.866", "O -2.459 1.340 0.050", "O -0.882 -1.188 -2.631", "H -2.186 -1.726 0.085", "H 1.394 -1.915 0.129", "H -0.110 -1.631 0.492", "H -2.435 1.599 0.982", "H -2.090 0.391 0.031", "H -1.116 -1.163 -1.641", "H -0.021 -1.628 -2.670"], "saddle 1": ["Cl 1.411 1.275 -0.938", "Si 1.802 1.433 1.065", "Cl 0.173 1.487 2.304", "Cl 3.411 0.355 1.736", "Cl 2.512 3.395 1.212", "O -1.400 -1.044 -0.191", "O 0.901 -1.028 0.954", "O -2.534 1.290 -0.446", "O -0.626 -1.630 -2.619", "H -1.989 -1.717 0.179", "H 1.472 -1.551 0.372", "H -0.027 -1.053 0.507", "H -2.361 1.775 0.373", "H -2.104 0.378 -0.310", "H -0.929 -1.430 -1.670", "H 0.288 -1.935 -2.528"], "intermediate 1": ["Cl 2.899 1.271 -2.722", "Si 2.172 0.678 -0.827", "Cl 3.545 0.810 0.778", "Cl 1.507 2.836 -0.421", "Cl 2.813 -1.454 -1.224", "O -0.315 -2.097 0.687", "O -2.590 -0.710 1.341", "O -1.589 1.461 0.001", "O 0.638 0.135 -0.613", "H -0.421 -2.841 0.075", "H -3.364 -1.099 0.905", "H -2.029 0.744 0.525", "H -1.454 2.192 0.623", "H -0.102 0.770 -0.394", "H 0.123 -1.390 0.158", "H -1.834 -1.306 1.109"], "saddle 2": ["Cl -1.764 -2.548 0.455", "Si 0.330 -2.371 0.477", "Cl 0.607 -4.101 -0.858", "Cl 1.292 -3.305 2.093", "Cl -0.003 -0.443 1.990", "O 1.123 -1.381 -0.536", "O -2.021 1.269 0.200", "O 1.835 1.171 -0.189", "O -0.211 2.391 -1.525", "H 1.328 -0.428 -0.314", "H -2.641 0.663 -0.236", "H -1.453 0.692 0.756", "H 1.623 1.321 0.746", "H 1.144 1.682 -0.683", "H -0.260 3.354 -1.429", "H -0.929 2.035 -0.944"], "the products' complex": ["Cl 0.194 3.418 1.009", "Si 1.285 2.422 -0.425", "Cl -0.053 1.758 -1.838", "Cl 2.540 3.781 -1.311", "Cl 0.852 -2.874 -1.237", "O 2.161 1.242 0.187", "O -1.947 -1.504 -1.103", "O 1.098 -0.853 1.111", "O -1.543 -0.171 1.258", "H 1.729 0.372 0.569", "H -1.083 -1.981 -1.189", "H -2.615 -2.205 -1.069", "H 1.068 -1.525 0.382", "H 0.147 -0.617 1.263", "H -1.792 -0.654 0.430", "H -2.041 -0.608 1.965"]}, "run_times": ["search by a learned potential (OrbMol-v2) plus a model of solvation, 2 runs (11 to 16 atoms): 298 to 843 s each on 16 vCPUs (AMD EPYC).", "convergence of saddles, with the descents to their ends, by B3LYP-D4 in C-PCM water, in PySCF, 2 runs (16 atoms): 364 to 520 s each on 8 vCPUs (AMD EPYC).", "relaxation of the lowest candidates by B3LYP-D4 in C-PCM water, in PySCF, 3 runs (16 atoms): 281 to 312 s each on 8 vCPUs (AMD EPYC).", "vibrations by B3LYP-D4 in C-PCM water, in PySCF, 5 runs (16 atoms): 208 to 296 s each on 16 vCPUs (AMD EPYC).", "search by a learned potential (OrbMol-v2) plus a model of solvation, 4 runs (2 to 6 atoms): 9 to 97 s each on 4 vCPUs (AMD EPYC).", "relaxation of the lowest candidates by B3LYP-D4 in C-PCM water, in PySCF, 5 runs (2 to 11 atoms): 16 to 108 s each on 4 vCPUs (AMD EPYC).", "vibrations by B3LYP-D4 in C-PCM water, in PySCF, 5 runs (2 to 11 atoms): 7 to 101 s each on 4 vCPUs (AMD EPYC, Intel Xeon).", "def2-TZVPD single points in PySCF, in four functionals in SMD water, and in ωB97M-V also in C-PCM and a vacuum, 10 runs (2 to 16 atoms): 9 to 444 s each on 4 vCPUs (AMD EPYC, Intel Xeon)."]}